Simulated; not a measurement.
{"formula": "SrCaCoO4", "space_group": "P-1", "property": "magnetic ground state among collinear orders", "method": {"name": "r²SCAN+U (U = 2.3 eV on Co)", "program": "dft", "known_error": "On oxides and halides with a U in our tests, it told rightly whether a magnet has a net moment or is an antiferromagnet in 158 of 184, missed measured ordered moments by 0.3 μB on average, and gave an order to 10 of 11 that really have none. Its competing phases and elements may have used one too. Put on one zero, their energies agreed within 0.13 meV per atom in nine of ten, but about one magnetic run in fifty ended in another state."}, "notes": ["The moments are spins alone, and a site's is that within a sphere whose radius is about 0.4 of its atom's shortest bond.", "A label such as O2 counts that element's sites, in the structure's order.", "In our tests on oxides, the gap in r²SCAN with a U missed measured ones by 0.5 eV on average, and was about as often too wide as too narrow."], "caution": "Some of these results are doubtful; see the notes after them.", "values": {"magnetic_order": "antiferromagnetic", "kind_of_order_is_decided_in_this_method": true, "net_moment_μB_per_formula_unit": 0.0, "site_moments_μB": {"Co": [2.93, -2.93], "O2": [0.43, -0.43], "O1": [0.36, -0.36], "O3": [0.32, -0.32], "O4": [0.36, -0.36]}, "list_of_orders": [{"order": "the ground state's order (spins opposed in half of the Co–Co pairs at 4.20 Å, half at 5.20 Å, all at 5.62 Å and none at 6.80 Å)", "energy_meV_per_magnetic_atom": -9.6}, {"order": "spins opposed in half of the Co–Co pairs at 4.20 Å, half at 5.20 Å, all at 5.62 Å and all at 6.80 Å", "energy_meV_per_magnetic_atom": -9.3}, {"order": "spins opposed in half of the Co–Co pairs at 4.20 Å, half at 5.20 Å, none at 5.62 Å and all at 6.80 Å", "energy_meV_per_magnetic_atom": -6.8}, {"order": "spins opposed in half of the Co–Co pairs at 4.20 Å, half at 5.20 Å, none at 5.62 Å and none at 6.80 Å", "energy_meV_per_magnetic_atom": -6.5}, {"order": "parallel spins", "energy_meV_per_magnetic_atom": 0}, {"order": "spins opposed in all of the Co–Co pairs at 4.20 Å, none at 5.20 Å, all at 5.62 Å and none at 6.80 Å", "energy_meV_per_magnetic_atom": 2.2}]}, "structure": {"cell": {"a": 5.62, "b": 5.678, "c": 6.803, "alpha": 91, "beta": 108.06, "gamma": 93.58}, "sites": [["Sr", "2i", 0.2287, 0.24, 0.4358], ["Ca", "2i", 0.3047, 0.228, 0.9599], ["Co", "2i", 0.244, 0.7473, 0.1842], ["O", "2i", 0.0456, 0.7659, 0.3431], ["O", "2i", 0.0586, 0.7653, 0.9241], ["O", "2i", 0.4549, 0.5137, 0.2317], ["O", "2i", 0.4764, 0.9944, 0.241]], "relaxed_in": "r²SCAN+U (U = 2.3 eV on Co)", "starting_structure": "a calculated one from the Alexandria database"}, "ground_state": {"method": "r²SCAN+U", "program": "dft", "energy_above_hull_meV_per_atom": 92}, "notes_on_the_results": {"notes": ["By their coarse meshes of k-points, the list's energies can be several meV off.", "The crystal's relaxation began in space group P2_1/m with 14 atoms in the primitive cell, and didn't keep that symmetry.", "Spins are opposed in all of the Co–Co pairs at 4.03 Å and in none at 4.36 Å. The spins form alternating (110) layers, 3.7 Å apart.", "This is the lowest state found from 13 collinear starts. The list's distances and energies, per Co, are from rougher runs with fewer k-points, on the structure relaxed from parallel spins. With the two compared states relaxed and with the full k-points, this state lies 13.0 meV per Co below parallel spins. The list leaves out further states, from −6.4 up."]}}